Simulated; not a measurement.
{"formula": "Cr2AlC", "space_group": "P6_3/mmc", "property": "the elastic constants, and the bulk, shear and Young's moduli", "method": {"name": "small strains, starting from the crystal as relaxed in revPBE", "program": "our DFT code", "run_in": "revPBE", "as_run": ["Our DFT code strained the relaxed crystal, in revPBE."], "in_general": "The cell is strained slightly along each independent direction, its atoms are relaxed, and the elastic constants are read from the stresses, in the ground state's own method and magnetic order. The moduli are Hill's means for a dense polycrystal at 0 K. They say how a perfect crystal gives at first, and nothing of when it yields or breaks. Our DFT code, VASP or ABINIT gives the forces and stresses, and our own scripts fit the constants to them. Outside our DFT code they also relax the atoms, and they correct VASP's stress for its cutoff."}, "notes": ["Our DFT code strained the relaxed crystal, in revPBE."], "structure": {"cell": {"a": 2.863, "c": 12.791}, "sites": [["Cr", "4f", "1/3", "2/3", 0.5843], ["Al", "2c", "1/3", "2/3", 0.25], ["C", "2a", 0, 0, 0]], "relaxed_in": "revPBE", "starting_structure": "a calculated one from the Materials Project"}, "values": {"bulk_modulus_in_GPa": 167, "shear_modulus_in_GPa": 127, "Young's_modulus_in_GPa": 304}, "notes_on_the_results": {"notes": ["Elastic constants in GPa (atoms relaxed under strains of about 2%, x along a and y in the plane of a and b, averaged over magnetic domains): C₁₁ = 334, C₁₂ = 66.2, C₁₃ = 90.9, C₃₃ = 344, C₄₄ = 123.", "A polycrystal, by Hill's mean: bulk modulus 167 GPa, shear modulus 127 GPa, Young's modulus 304 GPa, Poisson's ratio 0.20."]}, "run_times": {"this_calculation": ["Our DFT code, revPBE relaxation in a fixed cell for the elastic constants, 7 runs (16 atoms, 2,016 k-points, spin-polarised): from 61 s (3 steps) to 4.5 min (4 steps) on 16 vCPUs (AMD EPYC), summing to 17 min."]}}